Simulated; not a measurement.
{"subject": "A step of wet etching: the Si–O bond of Si(OH)₂–O in the ring Si(OH)₂O(SiH₂O), attacked in water by H₃O⁺ (hydrolysis), with 3 further water molecules", "context": "The cluster is a free molecule that stands for one site of strained SiO₂, with no lattice to hold it. The etchant is met in acid baths. Clusters and etchants are crossed systematically, so this needn't be a workable etch, and one step's rate isn't a film's etch rate.", "cluster_smiles": "O[Si:1]1(O)O[SiH2][O:2]1", "etchant_smiles": "[OH3+:3]", "numbered_atoms": "1 is the centre, 2 leaves it, and 3 or an atom like it attacks. Protons on N, O, S and halogens are free to move, so the names are of the starting forms.", "total_charge": 1, "method": {"search": "A learned potential (OrbMol-v2), with a correction for the solvent that we fitted to DFT, searched at random for the complexes, intermediates and saddles, with protons passing directly or by way of the other molecules. It kept only paths on which the named etchant breaks the named bond, though a water may bind the centre too, and which leave the cluster's other bonds whole. So an attack by another of the molecules, on another bond or on a capping group may be faster. Most of that search ran on a quicker network that we taught to copy the potential, which then refined the lowest. All structures are closed shells, so no path by way of radicals, or of the solid's own electrons and holes, was searched.", "structures_and_vibrations": "B3LYP-D4 in PySCF, in a C-PCM continuum of water with SMD's radii (but at least 2 Å for metals), then converged the lowest candidates, followed each saddle downhill to both its ends by relaxations in short steps, and gave the vibrations, by differences of its forces. Its basis is def2-SVP on H to F, and def2-TZVP on heavier atoms without the main groups' f functions, with diffuse functions on N, chalcogens and halogens. Every structure, vibration and energy here is from DFT or beyond. ", "energies": "Final energies are single points by PySCF, in the def2-TZVPD basis with density fitting, in SMD's continuum of water at 25 °C, with SMD18's radii for Br and I and at least 2 Å for each metal. Elements past Kr have def2's scalar-relativistic core potentials, and there is no other relativity, no spin–orbit coupling and no counterpoise correction. The second continuum is C-PCM, with 1.2 times the van der Waals radii (1.32 Å for H, and at least 2.4 Å for metals) and no surface tensions. The values in a vacuum are on the same structures. There most ions with two or more negative charges don't bind their last electrons, which only the basis holds in. CCSD(T) is a composite estimate of its basis limit in a vacuum, with ωB97M-V's solvation energy added: Hartree–Fock in quadruple zeta, MP2's correlation extrapolated from triple and quadruple zeta (both by PySCF), and Psi4's DLPNO-CCSD(T) less its local MP2 in triple zeta, with its normal cut-offs, but for a tight one on pairs and looser ones on triples. The bases are jun-cc-pV(n+d)Z for H, B to F and Al to Cl, cc-pwCVnZ for the d block, and aug-cc-pwCVnZ less its highest diffuse shell for the heavier p block, with core potentials from Cu on. The d block's outer cores and the heavier p block's d shells are correlated, and other cores are frozen. On 14 small reactions of ours, the local approximation was 0.014 eV (0.6% of their mean size) from canonical CCSD(T) on average, and at most 0.04 eV (3%), and bound every complex a little too weakly.", "charges_and_bond_orders": "Charges, Wiberg's bond orders (both in intrinsic atomic orbitals) and frontier levels are ωB97M-V's in SMD. Atoms are numbered by their lines in that point's own structure, and angles are in degrees.", "free_energies": "A free energy adds to each method's energy the zero-point and thermal terms of a rigid rotor and harmonic oscillator, with Grimme's free-rotor entropy for soft modes, at 1 mol/L. Each state is the lowest arrangement that was found for it, with no symmetry number or entropy of conformers, so values are for one bond. Changes of conformer and of hydrogen bonds, the moves of protons away from an intermediate's centre or within the reactants' and products' complexes, and a metal's uptake of water are all taken to be fast.", "barriers_and_rates": "The barrier is the largest rise in free energy along the path, from the separate reactants, their complex, or any intermediate that is reached before that rise's top. B3LYP-D4, with estimated thermal terms, judges which minima off the path are so reached. But where such a minimum seemed deep enough to raise the barrier, and its way in lay within about 30 kJ/mol of that top, ωB97M-V at 25 °C settles it for all methods. Every method's barrier is along the path that is lowest by ωB97M-V, which needn't be its own lowest. Rates are Eyring's, with no tunnelling or recrossing. The continuum is that of pure water at 25 °C at every temperature, which is a rough stand-in for a hot or concentrated bath, and its own entropy is counted in the energy. Bringing molecules together costs a gas's entropy here, so a barrier from the separate reactants probably grows too fast with temperature, by roughly 15 kJ/mol in 100 K, and these rates give no reliable activation energy."}, "known_errors": "These calculations missed their check against measurements, in every method. On 31 measured rates of molecules in water, ωB97M-V's barriers are 13 kJ/mol (17%) off on average, which is over a hundredfold in rate. It orders 49 of 53 clearly different pairs of molecules' rates rightly, but its differences are about as far off as the measured ones are large. Against 19 etch rates of Si, Ge and their compounds, each taken as one site's barrier, it's 27 kJ/mol (30%) off, and orders only 16 of 21 clear pairs rightly, so it doesn't predict selectivities. Its 22 activation energies are 30 kJ/mol (51%) too low on average. No molecule tested an oxidation, fluoride's attack on Si, or any bond of Si or Ge but Si–O, and nothing tested HfO₂, ZrO₂, a low-k film or any III–V compound but AlN. For Si–O bonds, ωB97M-V's barriers are 13 kJ/mol (19%) too high on average for four methylsiloxanes with H₃O⁺ and OH⁻, but 30 (30%) too low against six etch rates of silica. H₃O⁺ has to stay beside the bond, and one of its own few waters attacks, so its barrier is probably higher than in a bath. Water's own path also runs in such a bath, so a barrier above water's doesn't mean that this etchant slows the step. In our own tests, three new searches in place of the one, with an earlier and less thorough way of following them up, moved 102 barriers by 4 kJ/mol (6%) on average, 13 of them by over 10, and by at most 26. Converging and vibrating the structures again in a triple-zeta basis on every atom moved 21 smaller cases' barriers by 1.2 kJ/mol (1.4%) on average, and by at most 4. The forces leave out the grid's response. Adding it, on a finer grid, moved 34 structures' free energies by 0.3 kJ/mol on average (0.4% of a typical barrier), and by at most 3.", "separate_reactants": {"about": "The zero of every level is the cluster alone at 1 mol/L, and the etchant together with its waters at 1 mol/L, each in the continuum.", "cluster": {"centre": "Si2", "centre's_charge": 1.96, "centre's_neighbours": [{"atoms": "Si2–O6", "group": "O(Si), which leaves", "length_ang": 1.675, "bond_order": 0.67, "charge": -1.05, "hydrogen_bonds_accepted": 0}, {"atoms": "Si2–O1", "group": "OH", "length_ang": 1.617, "bond_order": 0.8, "charge": -0.89, "hydrogen_bonds_accepted": 0, "angle_from_the_leaving_atom": 117}, {"atoms": "Si2–O3", "group": "OH", "length_ang": 1.615, "bond_order": 0.79, "charge": -0.9, "hydrogen_bonds_accepted": 0, "angle_from_the_leaving_atom": 112}, {"atoms": "Si2–O4", "group": "O(Si)", "length_ang": 1.676, "bond_order": 0.67, "charge": -1.05, "hydrogen_bonds_accepted": 0, "angle_from_the_leaving_atom": 89}], "highest_filled_eV": -11.445, "lowest_empty_eV": 0.662}, "etchant_with_its_waters": {"molecules": "H₃O⁺ + 3 H₂O", "highest_filled_eV": -12.24, "imaginary_modes_counted_as_real_per_cm": ["30i"]}}, "mechanism": "associative: the centre takes a new group, and the bond breaks afterwards", "lowest_path_found": [{"point": "the reactants' complex", "molecules": "Si₂H₄O₄ + H₃O⁺ + 3 H₂O", "energy_without_thermal_terms_by_ωB97M-V_kJ_per_mol": -38.3, "centre": "Si2", "centre's_charge": 1.94, "centre's_neighbours": [{"atoms": "Si2–O6", "group": "O(Si), which leaves", "length_ang": 1.697, "bond_order": 0.62, "charge": -1.03, "hydrogen_bonds_accepted": 1}, {"atoms": "Si2–O1", "group": "OH", "length_ang": 1.608, "bond_order": 0.82, "charge": -0.91, "hydrogen_bonds_accepted": 0, "angle_from_the_leaving_atom": 113}, {"atoms": "Si2–O3", "group": "OH", "length_ang": 1.608, "bond_order": 0.82, "charge": -0.91, "hydrogen_bonds_accepted": 0, "angle_from_the_leaving_atom": 114}, {"atoms": "Si2–O4", "group": "O(Si)", "length_ang": 1.671, "bond_order": 0.68, "charge": -1.05, "hydrogen_bonds_accepted": 0, "angle_from_the_leaving_atom": 88}]}, {"point": "saddle 1", "what": "Between the two ends of its descents, Si2–O10 forms.", "unstable_mode_per_cm": "81i", "that_mode_mostly_changes": ["Si2–O10"], "free_energy_at_25_C_kJ_per_mol": {"ωB97M-V": 47.9, "PBE0-D3(BJ)": 48.0, "r²SCAN-D4": 45.9, "LC-ωPBE-D3(BJ)": 52.3, "CCSD(T)": 51.1, "ωB97M-V in C-PCM": 51.6}, "energy_without_thermal_terms_by_ωB97M-V_kJ_per_mol": -22.8, "centre": "Si2", "centre's_charge": 1.92, "centre's_neighbours": [{"atoms": "Si2–O6", "group": "O(Si), which leaves", "length_ang": 1.698, "bond_order": 0.63, "charge": -1.01, "hydrogen_bonds_accepted": 1}, {"atoms": "Si2–O1", "group": "OH", "length_ang": 1.615, "bond_order": 0.8, "charge": -0.88, "hydrogen_bonds_accepted": 0, "angle_from_the_leaving_atom": 117}, {"atoms": "Si2–O3", "group": "OH", "length_ang": 1.629, "bond_order": 0.76, "charge": -0.88, "hydrogen_bonds_accepted": 1, "angle_from_the_leaving_atom": 115}, {"atoms": "Si2–O4", "group": "O(Si)", "length_ang": 1.677, "bond_order": 0.67, "charge": -1.04, "hydrogen_bonds_accepted": 0, "angle_from_the_leaving_atom": 88}, {"atoms": "Si2–O10", "group": "OH₂", "length_ang": 2.707, "bond_order": 0.09, "charge": -0.78, "hydrogen_bonds_accepted": 0, "angle_from_the_leaving_atom": 83}]}, {"point": "intermediate 1", "what": "an adduct", "molecules": "Si₂H₆O₅ + H₃O⁺ + 2 H₂O", "free_energy_at_25_C_kJ_per_mol": {"ωB97M-V": 39.9, "PBE0-D3(BJ)": 40.8, "r²SCAN-D4": 36.3, "LC-ωPBE-D3(BJ)": 42.4, "CCSD(T)": 44.3, "ωB97M-V in C-PCM": 53.7}, "energy_without_thermal_terms_by_ωB97M-V_kJ_per_mol": -44.0, "centre": "Si2", "centre's_charge": 1.87, "centre's_neighbours": [{"atoms": "Si2–O6", "group": "O(Si), which leaves", "length_ang": 1.737, "bond_order": 0.59, "charge": -0.99, "hydrogen_bonds_accepted": 1}, {"atoms": "Si2–O1", "group": "OH", "length_ang": 1.653, "bond_order": 0.74, "charge": -0.91, "hydrogen_bonds_accepted": 0, "angle_from_the_leaving_atom": 119}, {"atoms": "Si2–O3", "group": "OH", "length_ang": 1.652, "bond_order": 0.74, "charge": -0.91, "hydrogen_bonds_accepted": 0, "angle_from_the_leaving_atom": 119}, {"atoms": "Si2–O4", "group": "O(Si)", "length_ang": 1.786, "bond_order": 0.55, "charge": -1.07, "hydrogen_bonds_accepted": 0, "angle_from_the_leaving_atom": 83}, {"atoms": "Si2–O9", "group": "OH₂", "length_ang": 1.873, "bond_order": 0.41, "charge": -0.69, "hydrogen_bonds_accepted": 0, "angle_from_the_leaving_atom": 89}]}, {"point": "saddle 2", "what": "Between the two ends of its descents, H12 moves from O8 to O3.", "unstable_mode_per_cm": "429i", "that_mode_mostly_changes": ["O8–H12", "O3–H12"], "free_energy_at_25_C_kJ_per_mol": {"ωB97M-V": 41.7, "PBE0-D3(BJ)": 39.1, "r²SCAN-D4": 33.2, "LC-ωPBE-D3(BJ)": 40.6, "CCSD(T)": 46.3, "ωB97M-V in C-PCM": 47.3}, "energy_without_thermal_terms_by_ωB97M-V_kJ_per_mol": -27.4, "centre": "Si2", "centre's_charge": 1.88, "centre's_neighbours": [{"atoms": "Si2–O6", "group": "O(Si), which leaves", "length_ang": 1.693, "bond_order": 0.67, "charge": -1.04, "hydrogen_bonds_accepted": 0}, {"atoms": "Si2–O1", "group": "OH", "length_ang": 1.646, "bond_order": 0.75, "charge": -0.9, "hydrogen_bonds_accepted": 0, "angle_from_the_leaving_atom": 126}, {"atoms": "Si2–O3", "group": "OH₂", "length_ang": 1.699, "bond_order": 0.61, "charge": -0.77, "hydrogen_bonds_accepted": 0, "angle_from_the_leaving_atom": 118}, {"atoms": "Si2–O4", "group": "O(Si)", "length_ang": 1.785, "bond_order": 0.55, "charge": -1.05, "hydrogen_bonds_accepted": 1, "angle_from_the_leaving_atom": 84}, {"atoms": "Si2–O10", "group": "OH₂", "length_ang": 1.858, "bond_order": 0.42, "charge": -0.68, "hydrogen_bonds_accepted": 0, "angle_from_the_leaving_atom": 87}], "other_changing_bonds": [{"atoms": "O3–H12", "length_ang": 1.176, "bond_order": 0.44}, {"atoms": "O8–H12", "length_ang": 1.237, "bond_order": 0.39}]}, {"point": "intermediate 2", "what": "an adduct", "molecules": "Si₂H₇O₅⁺ + 3 H₂O", "free_energy_at_25_C_kJ_per_mol": {"ωB97M-V": 39.2, "PBE0-D3(BJ)": 38.4, "r²SCAN-D4": 33.6, "LC-ωPBE-D3(BJ)": 38.2, "CCSD(T)": 42.5, "ωB97M-V in C-PCM": 44.2}, "energy_without_thermal_terms_by_ωB97M-V_kJ_per_mol": -30.2, "centre": "Si2", "centre's_charge": 1.89, "centre's_neighbours": [{"atoms": "Si2–O6", "group": "O(Si), which leaves", "length_ang": 1.695, "bond_order": 0.67, "charge": -1.05, "hydrogen_bonds_accepted": 0}, {"atoms": "Si2–O1", "group": "OH", "length_ang": 1.645, "bond_order": 0.75, "charge": -0.9, "hydrogen_bonds_accepted": 0, "angle_from_the_leaving_atom": 128}, {"atoms": "Si2–O3", "group": "OH₂", "length_ang": 1.712, "bond_order": 0.57, "charge": -0.73, "hydrogen_bonds_accepted": 0, "angle_from_the_leaving_atom": 117}, {"atoms": "Si2–O4", "group": "O(Si)", "length_ang": 1.763, "bond_order": 0.57, "charge": -1.07, "hydrogen_bonds_accepted": 0, "angle_from_the_leaving_atom": 85}, {"atoms": "Si2–O10", "group": "OH₂", "length_ang": 1.852, "bond_order": 0.42, "charge": -0.69, "hydrogen_bonds_accepted": 0, "angle_from_the_leaving_atom": 88}]}, {"point": "saddle 3", "what": "Between the two ends of its descents, Si2–O6 breaks, H16 moves from O3 to O8, H19 moves from O8 to O6 and H21 moves from O10 to O7.", "unstable_mode_per_cm": "409i", "that_mode_mostly_changes": ["O3–H16", "O8–H16"], "free_energy_at_25_C_kJ_per_mol": {"ωB97M-V": 49.8, "PBE0-D3(BJ)": 46.2, "r²SCAN-D4": 39.4, "LC-ωPBE-D3(BJ)": 48.3, "CCSD(T)": 54.5, "ωB97M-V in C-PCM": 51.5}, "energy_without_thermal_terms_by_ωB97M-V_kJ_per_mol": -18.7, "centre": "Si2", "centre's_charge": 1.88, "centre's_neighbours": [{"atoms": "Si2–O6", "group": "O(Si), which leaves", "length_ang": 1.814, "bond_order": 0.52, "charge": -1.05, "hydrogen_bonds_accepted": 1}, {"atoms": "Si2–O1", "group": "OH", "length_ang": 1.648, "bond_order": 0.74, "charge": -0.91, "hydrogen_bonds_accepted": 0, "angle_from_the_leaving_atom": 97}, {"atoms": "Si2–O3", "group": "OH", "length_ang": 1.691, "bond_order": 0.63, "charge": -0.8, "hydrogen_bonds_accepted": 1, "angle_from_the_leaving_atom": 92}, {"atoms": "Si2–O4", "group": "O(Si)", "length_ang": 1.695, "bond_order": 0.67, "charge": -1.05, "hydrogen_bonds_accepted": 0, "angle_from_the_leaving_atom": 83}, {"atoms": "Si2–O10", "group": "OH₂", "length_ang": 1.835, "bond_order": 0.44, "charge": -0.7, "hydrogen_bonds_accepted": 0, "angle_from_the_leaving_atom": 172}], "other_changing_bonds": [{"atoms": "O3–H16", "length_ang": 1.266, "bond_order": 0.36}, {"atoms": "O6–H19", "length_ang": 1.804, "bond_order": 0.09}, {"atoms": "O7–H21", "length_ang": 1.482, "bond_order": 0.21}, {"atoms": "O8–H16", "length_ang": 1.158, "bond_order": 0.47}, {"atoms": "O10–H21", "length_ang": 1.042, "bond_order": 0.61}]}, {"point": "the products' complex", "molecules": "Si₂H₆O₅ + H₃O⁺ + 2 H₂O", "energy_without_thermal_terms_by_ωB97M-V_kJ_per_mol": -126.8, "centre": "Si2", "centre's_charge": 1.96, "centre's_neighbours": [{"atoms": "Si2–O6", "group": "OH(Si), which leaves", "length_ang": 3.966, "bond_order": 0, "charge": -0.87, "hydrogen_bonds_accepted": 1}, {"atoms": "Si2–O1", "group": "OH", "length_ang": 1.63, "bond_order": 0.76, "charge": -0.91, "hydrogen_bonds_accepted": 0}, {"atoms": "Si2–O3", "group": "OH", "length_ang": 1.643, "bond_order": 0.72, "charge": -0.88, "hydrogen_bonds_accepted": 1}, {"atoms": "Si2–O4", "group": "O(Si)", "length_ang": 1.624, "bond_order": 0.7, "charge": -1.02, "hydrogen_bonds_accepted": 0}, {"atoms": "Si2–O7", "group": "OH", "length_ang": 1.623, "bond_order": 0.79, "charge": -0.93, "hydrogen_bonds_accepted": 0}]}], "barrier": {"range_over_the_methods_kJ_per_mol": 8.6, "that_range_as_percent_of_ωB97M-V's_barrier": 17, "by_ωB97M-V_it_runs": "from the separate reactants to saddle 3", "its_parts_by_ωB97M-V_kJ_per_mol": {"energy_in_a_vacuum": -38.8, "the_continuum": 20.0, "zero_point_energy": 8.1, "thermal_enthalpy": -6.8, "minus_T_times_entropy": 67.2}, "the_same_rise_by_the_structures'_B3LYP-D4_kJ_per_mol": 45.4}, "rates": [{"celsius": 25, "barrier_by_ωB97M-V_kJ_per_mol": 49.8, "log10_of_the_rate_per_second_with_1_mol_per_L_of_etchant": {"ωB97M-V": 4.1, "PBE0-D3(BJ)": 4.4, "r²SCAN-D4": 4.8, "LC-ωPBE-D3(BJ)": 3.6, "CCSD(T)": 3.2, "ωB97M-V in C-PCM": 3.4}, "log10_of_the_dilute_rate_constant_from_the_separate_reactants_by_ωB97M-V_L_per_mol_s": 4.1}, {"celsius": 80, "barrier_by_ωB97M-V_kJ_per_mol": 61.7, "log10_of_the_rate_per_second_with_1_mol_per_L_of_etchant": {"ωB97M-V": 3.7, "PBE0-D3(BJ)": 4.2, "r²SCAN-D4": 4.5, "LC-ωPBE-D3(BJ)": 3.5, "CCSD(T)": 3.1, "ωB97M-V in C-PCM": 3.2}}, {"celsius": 160, "barrier_by_ωB97M-V_kJ_per_mol": 78.8, "log10_of_the_rate_per_second_with_1_mol_per_L_of_etchant": {"ωB97M-V": 3.5, "PBE0-D3(BJ)": 3.9, "r²SCAN-D4": 4.3, "LC-ωPBE-D3(BJ)": 3.5, "CCSD(T)": 2.9, "ωB97M-V in C-PCM": 3.0}}], "another_path": {"mechanism": "associative: the centre takes a new group, and the bond breaks afterwards", "points": ["the reactants' complex", "saddle 1", "intermediate 1", {"point": "saddle 4", "what": "Between the two ends of its descents, Si2–O6 breaks, H16 moves from O7 to O6, H17 moves from O8 to O7 and H23 moves from O10 to O9.", "unstable_mode_per_cm": "579i", "that_mode_mostly_changes": ["O7–H17", "O8–H17"], "free_energy_at_25_C_kJ_per_mol": {"ωB97M-V": 54.3, "PBE0-D3(BJ)": 46.5, "r²SCAN-D4": 39.5, "LC-ωPBE-D3(BJ)": 51.1, "CCSD(T)": 62.4, "ωB97M-V in C-PCM": 60.7}, "energy_without_thermal_terms_by_ωB97M-V_kJ_per_mol": -13.7, "centre": "Si2", "centre's_charge": 1.89, "centre's_neighbours": [{"atoms": "Si2–O6", "group": "O(Si), which leaves", "length_ang": 1.833, "bond_order": 0.48, "charge": -1.01, "hydrogen_bonds_accepted": 1}, {"atoms": "Si2–O1", "group": "OH", "length_ang": 1.694, "bond_order": 0.67, "charge": -0.94, "hydrogen_bonds_accepted": 0, "angle_from_the_leaving_atom": 175}, {"atoms": "Si2–O3", "group": "OH", "length_ang": 1.675, "bond_order": 0.68, "charge": -0.86, "hydrogen_bonds_accepted": 1, "angle_from_the_leaving_atom": 91}, {"atoms": "Si2–O4", "group": "O(Si)", "length_ang": 1.708, "bond_order": 0.67, "charge": -1.04, "hydrogen_bonds_accepted": 0, "angle_from_the_leaving_atom": 82}, {"atoms": "Si2–O10", "group": "OH₂", "length_ang": 1.763, "bond_order": 0.51, "charge": -0.7, "hydrogen_bonds_accepted": 0, "angle_from_the_leaving_atom": 86}], "other_changing_bonds": [{"atoms": "O6–H16", "length_ang": 1.503, "bond_order": 0.19}, {"atoms": "O7–H16", "length_ang": 1.033, "bond_order": 0.64}, {"atoms": "O7–H17", "length_ang": 1.211, "bond_order": 0.42}, {"atoms": "O8–H17", "length_ang": 1.207, "bond_order": 0.42}, {"atoms": "O9–H23", "length_ang": 1.406, "bond_order": 0.26}, {"atoms": "O10–H23", "length_ang": 1.072, "bond_order": 0.56}]}, "the products' complex"], "barrier_at_25_C_kJ_per_mol": {"ωB97M-V": 54.3, "PBE0-D3(BJ)": 48.0, "r²SCAN-D4": 45.9, "LC-ωPBE-D3(BJ)": 52.3, "CCSD(T)": 62.4, "ωB97M-V in C-PCM": 60.7}}, "ways_into_side_wells": [{"from": "intermediate 1", "to": "an adduct", "point": "saddle 5", "what": "Between the two ends of its descents, H23 moves from O10 to O9.", "unstable_mode_per_cm": "285i", "that_mode_mostly_changes": ["O9–H23", "O10–H23"], "free_energy_at_25_C_kJ_per_mol": {"ωB97M-V": 57.1, "PBE0-D3(BJ)": 49.2, "r²SCAN-D4": 42.0, "LC-ωPBE-D3(BJ)": 54.3, "CCSD(T)": 65.0, "ωB97M-V in C-PCM": 64.5}, "energy_without_thermal_terms_by_ωB97M-V_kJ_per_mol": -15.5, "centre": "Si2", "centre's_charge": 1.88, "centre's_neighbours": [{"atoms": "Si2–O6", "group": "O(Si), which leaves", "length_ang": 1.826, "bond_order": 0.49, "charge": -1.02, "hydrogen_bonds_accepted": 1}, {"atoms": "Si2–O1", "group": "OH", "length_ang": 1.69, "bond_order": 0.65, "charge": -0.83, "hydrogen_bonds_accepted": 1, "angle_from_the_leaving_atom": 90}, {"atoms": "Si2–O3", "group": "OH", "length_ang": 1.699, "bond_order": 0.66, "charge": -0.94, "hydrogen_bonds_accepted": 0, "angle_from_the_leaving_atom": 177}, {"atoms": "Si2–O4", "group": "O(Si)", "length_ang": 1.712, "bond_order": 0.66, "charge": -1.04, "hydrogen_bonds_accepted": 0, "angle_from_the_leaving_atom": 82}, {"atoms": "Si2–O10", "group": "OH₂", "length_ang": 1.742, "bond_order": 0.55, "charge": -0.74, "hydrogen_bonds_accepted": 0, "angle_from_the_leaving_atom": 88}], "other_changing_bonds": [{"atoms": "O9–H23", "length_ang": 1.268, "bond_order": 0.36}, {"atoms": "O10–H23", "length_ang": 1.154, "bond_order": 0.46}]}, {"from": "the reactants' complex", "to": "an adduct", "point": "saddle 6", "what": "Between the two ends of its descents, Si2–O8 forms, H18 moves from O8 to O9 and H20 moves from O9 to O6.", "unstable_mode_per_cm": "149i", "that_mode_mostly_changes": ["O8–H18", "Si2–O8"], "free_energy_at_25_C_kJ_per_mol": {"ωB97M-V": 65.7, "PBE0-D3(BJ)": 68.1, "r²SCAN-D4": 63.1, "LC-ωPBE-D3(BJ)": 70.3, "CCSD(T)": 69.7, "ωB97M-V in C-PCM": 68.8}, "energy_without_thermal_terms_by_ωB97M-V_kJ_per_mol": -4.2, "centre": "Si2", "centre's_charge": 1.88, "centre's_neighbours": [{"atoms": "Si2–O6", "group": "O(Si), which leaves", "length_ang": 1.733, "bond_order": 0.58, "charge": -0.96, "hydrogen_bonds_accepted": 1}, {"atoms": "Si2–O1", "group": "OH", "length_ang": 1.628, "bond_order": 0.79, "charge": -0.91, "hydrogen_bonds_accepted": 0, "angle_from_the_leaving_atom": 119}, {"atoms": "Si2–O3", "group": "OH", "length_ang": 1.629, "bond_order": 0.79, "charge": -0.91, "hydrogen_bonds_accepted": 0, "angle_from_the_leaving_atom": 118}, {"atoms": "Si2–O4", "group": "O(Si)", "length_ang": 1.735, "bond_order": 0.58, "charge": -1.06, "hydrogen_bonds_accepted": 0, "angle_from_the_leaving_atom": 84}, {"atoms": "Si2–O8", "group": "OH₂", "length_ang": 2.171, "bond_order": 0.27, "charge": -0.71, "hydrogen_bonds_accepted": 1, "angle_from_the_leaving_atom": 82}], "other_changing_bonds": [{"atoms": "O6–H20", "length_ang": 1.376, "bond_order": 0.26}, {"atoms": "O8–H18", "length_ang": 1.9, "bond_order": 0.07}, {"atoms": "O9–H20", "length_ang": 1.082, "bond_order": 0.55}]}], "net_reaction": {"about": "That bond's reaction with the neutral reagent, between separate molecules in the continuum with no explicit water, each at 1 mol/L but for water, which is pure. Against eight measured equilibria, ωB97M-V's net reactions are 28 kJ/mol (109%) too favourable for the four in which HF replaces a borate's OH, and 6 (47%) off on average for the rest.", "smiles": "O + O[Si]1(O)O[SiH2]O1 >> O[SiH2]O[Si](O)(O)O", "free_energy_at_25_C_kJ_per_mol": {"ωB97M-V": -83.4, "PBE0-D3(BJ)": -82.4, "r²SCAN-D4": -86.9, "LC-ωPBE-D3(BJ)": -82.0, "CCSD(T)": -84.0, "ωB97M-V in C-PCM": -86.4}, "energy_without_thermal_terms_by_ωB97M-V_kJ_per_mol": -110.1}, "other_saddles_or_held_points": {"about": "These are the structures' own B3LYP-D4 energies, with no thermal terms, above the reactants' complex. None is on the paths above.", "list": [{"between": ["the products' complex", "an adduct"], "is_a_saddle": true, "energy_kJ_per_mol": 31.5, "changing_bonds_ang": ["Si–O 1.89", "O–H 1.40", "O–H 1.07", "O–H 1.19", "O–H 1.23"]}, {"between": ["the reactants' complex", "the products' complex"], "is_a_saddle": true, "energy_kJ_per_mol": 37.2, "changing_bonds_ang": ["Si–O 2.93", "O–H 1.53", "O–H 1.03"]}]}, "starts_in_the_search": 8438, "series": ["Si(OH)₂ in a ring of O and SiH₂, in which what changes is the ring's size", "Si(OH)₂–O in the ring Si(OH)₂O(SiH₂O) with each etchant"], "structures_ang": {"the separate cluster": ["O -1.271 0.825 1.403", "Si -0.154 -0.084 0.666", "O 0.462 -1.103 1.757", "O 0.996 0.753 -0.220", "Si 0.536 -0.027 -1.648", "O -0.622 -0.862 -0.741", "H -1.728 1.535 0.924", "H 0.247 -1.018 2.699", "H -0.051 0.883 -2.644", "H 1.585 -0.902 -2.197"], "the reactants' complex": ["O -0.597 -0.782 1.825", "Si 0.557 -1.371 0.873", "O 0.054 -2.049 -0.495", "O 1.583 -2.383 1.719", "Si 2.893 -1.337 1.518", "O 1.861 -0.305 0.665", "O -1.077 -0.625 -2.494", "O -1.108 1.634 -1.167", "O 1.280 2.095 -0.473", "O -2.519 0.889 0.917", "H -1.352 -0.238 1.485", "H -0.406 -1.549 -1.218", "H 3.967 -1.903 0.686", "H 3.376 -0.759 2.782", "H -1.960 -0.912 -2.781", "H -1.092 0.798 -1.735", "H -0.526 -0.639 -3.295", "H -0.130 1.836 -0.857", "H -1.667 1.413 -0.355", "H 1.614 1.287 -0.014", "H 1.348 2.815 0.174", "H -2.723 1.580 1.570", "H -3.376 0.505 0.669"], "saddle 1": ["O -1.667 1.954 -1.773", "Si -0.598 0.755 -1.600", "O 0.948 1.172 -1.305", "O -0.642 -0.148 -3.012", "Si -1.185 -1.526 -2.224", "O -1.123 -0.633 -0.775", "O 0.386 -1.540 1.194", "O 0.172 0.204 3.093", "O 2.489 -0.911 -0.079", "O -0.552 1.831 0.885", "H -1.705 2.680 -1.133", "H 1.055 1.792 -0.561", "H -2.553 -1.919 -2.593", "H -0.225 -2.640 -2.233", "H -0.301 -1.229 0.529", "H 0.321 -0.911 1.991", "H 1.293 -1.350 0.721", "H 0.991 0.423 3.567", "H -0.488 0.016 3.782", "H 2.804 -1.600 -0.686", "H 2.123 -0.202 -0.650", "H -0.327 1.310 1.684", "H -1.218 2.470 1.179"], "intermediate 1": ["O -0.650 1.065 2.295", "Si 0.060 1.352 0.830", "O -0.451 2.595 -0.132", "O 1.545 2.131 1.444", "Si 2.553 0.993 0.817", "O 1.196 0.198 0.200", "O -1.343 -2.265 0.748", "O 0.510 -1.854 -1.087", "O -1.338 0.351 0.087", "O -1.069 -0.306 -2.526", "H -0.131 1.375 3.051", "H 0.121 3.376 -0.106", "H 3.456 1.468 -0.249", "H 3.275 0.174 1.811", "H -2.141 -2.794 0.579", "H 0.904 -1.042 -0.567", "H -1.041 -2.519 1.636", "H -0.051 -1.411 -1.797", "H -0.157 -2.234 -0.438", "H -1.443 -0.572 0.445", "H -1.328 0.250 -0.903", "H -1.841 -0.651 -3.004", "H -0.640 0.319 -3.134"], "saddle 2": ["O 0.616 -0.904 -1.745", "Si -0.465 -0.034 -0.860", "O -0.274 -0.138 0.825", "O -1.822 -1.193 -0.904", "Si -2.865 -0.056 -1.506", "O -1.606 1.055 -1.475", "O -1.828 -2.016 1.723", "O 1.597 0.580 2.168", "O 3.183 1.027 0.030", "O 0.766 1.357 -0.906", "H 0.318 -1.796 -1.977", "H 0.624 0.239 1.484", "H -3.354 -0.330 -2.872", "H -3.971 0.303 -0.596", "H -1.387 -2.851 1.948", "H -0.813 -0.855 1.298", "H -2.093 -2.105 0.783", "H 1.401 1.406 2.641", "H 2.322 0.787 1.521", "H 3.780 1.790 -0.040", "H 1.724 1.233 -0.606", "H 0.463 2.235 -0.621", "H 3.681 0.266 -0.313"], "intermediate 2": ["O 0.683 -0.780 -1.894", "Si -0.447 -0.004 -0.984", "O -0.311 -0.254 0.704", "O -1.765 -1.163 -1.149", "Si -2.834 0.003 -1.638", "O -1.594 1.131 -1.505", "O -1.743 -1.925 1.957", "O 1.556 0.474 2.185", "O 3.179 1.023 0.007", "O 0.761 1.394 -0.859", "H 0.410 -1.656 -2.206", "H 0.466 0.096 1.334", "H -3.325 -0.152 -3.022", "H -3.943 0.258 -0.697", "H -1.205 -2.528 2.497", "H -0.896 -0.960 1.186", "H -2.233 -2.499 1.346", "H 1.355 1.284 2.682", "H 2.285 0.713 1.568", "H 3.775 1.786 -0.067", "H 1.727 1.253 -0.577", "H 0.443 2.230 -0.478", "H 3.656 0.276 -0.391"], "saddle 3": ["O 1.317 1.235 1.218", "Si 0.758 -0.216 0.673", "O -0.700 -0.172 -0.183", "O 1.540 -1.707 0.871", "Si 0.743 -2.130 2.284", "O -0.095 -0.705 2.198", "O 1.357 2.034 -2.342", "O -2.547 -0.361 1.341", "O -1.168 0.990 -2.528", "O 1.759 0.047 -0.842", "H 0.987 1.488 2.093", "H -0.818 0.237 -1.089", "H -0.091 -3.340 2.135", "H 1.651 -2.241 3.442", "H 0.403 1.866 -2.523", "H -1.769 -0.269 0.489", "H 1.395 2.887 -1.881", "H -3.100 -1.153 1.206", "H -1.890 -0.581 2.055", "H -1.975 1.530 -2.484", "H 1.638 0.893 -1.438", "H 1.906 -0.723 -1.415", "H -1.301 0.392 -3.282"], "the products' complex": ["O -0.884 2.543 -2.216", "Si -0.268 1.382 -1.251", "O 0.577 0.352 -2.213", "O -1.424 0.438 -0.611", "Si -2.524 0.039 0.520", "O -1.755 -1.088 1.472", "O 0.632 2.099 -0.107", "O 2.005 0.497 1.642", "O 0.961 -2.216 -1.312", "O 0.754 -1.749 1.158", "H -1.242 3.354 -1.826", "H 1.311 0.703 -2.741", "H -3.699 -0.570 -0.133", "H -2.891 1.218 1.332", "H 1.833 -2.555 -1.569", "H 0.873 -1.961 0.141", "H 1.128 1.549 0.546", "H 1.937 0.770 2.573", "H 2.958 0.471 1.451", "H 0.878 -1.330 -1.740", "H -2.217 -1.509 2.216", "H 1.275 -0.906 1.364", "H -0.219 -1.531 1.306"], "saddle 4": ["O 0.428 1.000 2.879", "Si 0.628 0.272 1.363", "O -0.485 -0.944 1.657", "O 2.326 0.119 1.468", "Si 2.576 -0.492 -0.065", "O 0.944 -0.399 -0.314", "O -0.877 -0.966 -1.959", "O -2.193 -1.845 -0.145", "O -0.935 1.859 -1.763", "O -0.069 1.672 0.549", "H 1.187 1.503 3.206", "H -0.863 -0.919 2.551", "H 3.377 0.401 -0.926", "H 3.116 -1.867 -0.069", "H -0.649 -1.611 -2.649", "H -0.037 -0.783 -1.386", "H -1.615 -1.442 -1.126", "H -3.045 -1.386 -0.050", "H -1.605 -1.529 0.610", "H -1.031 0.948 -2.114", "H -0.309 2.305 -2.357", "H -0.464 2.366 1.105", "H -0.407 1.740 -0.466"], "saddle 5": ["O -0.675 -0.890 1.583", "Si 0.581 0.221 1.371", "O 0.353 0.907 2.908", "O 2.249 -0.099 1.587", "Si 2.522 -0.736 0.068", "O 0.927 -0.493 -0.274", "O -0.873 -0.716 -2.106", "O -2.212 -1.737 -0.236", "O -0.730 1.942 -1.708", "O 0.080 1.677 0.557", "H -1.114 -0.831 2.446", "H 1.145 1.293 3.308", "H 3.455 0.073 -0.744", "H 2.936 -2.154 0.094", "H -0.666 -1.228 -2.903", "H -0.054 -0.715 -1.515", "H -1.774 -1.358 -1.104", "H -3.092 -1.331 -0.131", "H -1.605 -1.405 0.546", "H -0.062 2.362 -2.277", "H -0.865 1.024 -2.063", "H -0.252 2.392 1.126", "H -0.274 1.802 -0.533"], "saddle 6": ["O -0.776 -0.865 1.767", "Si 0.355 -1.084 0.616", "O 0.079 -2.033 -0.679", "O 1.434 -2.123 1.490", "Si 2.717 -1.089 1.434", "O 1.719 -0.015 0.576", "O -1.201 -0.746 -2.767", "O -0.584 0.537 -0.481", "O 1.544 2.170 -0.493", "O -2.714 0.987 1.107", "H -1.545 -0.273 1.620", "H -0.433 -1.707 -1.449", "H 3.861 -1.549 0.626", "H 3.136 -0.536 2.734", "H -2.127 -0.893 -3.019", "H -0.865 0.259 -1.389", "H -0.719 -0.611 -3.598", "H 0.585 2.020 -0.692", "H -1.405 0.861 -0.031", "H 1.762 1.246 0.028", "H 1.604 2.919 0.130", "H -2.820 1.785 1.650", "H -3.608 0.740 0.821"]}, "run_times": ["search by a learned potential (OrbMol-v2) plus a model of solvation, 4 runs (13 to 23 atoms): 111 to 1,555 s each on 16 vCPUs (AMD EPYC, Intel Xeon).", "convergence of saddles, with the descents to their ends, by B3LYP-D4 in C-PCM water, in PySCF, 9 runs (23 atoms): 76 to 744 s each on 8 vCPUs (AMD EPYC, Intel Xeon).", "relaxation of the lowest candidates by B3LYP-D4 in C-PCM water, in PySCF, 5 runs (23 atoms): 65 to 512 s each on 8 vCPUs (AMD EPYC, Intel Xeon).", "vibrations by B3LYP-D4 in C-PCM water, in PySCF, 11 runs (13 to 23 atoms): 92 to 730 s each on 16 vCPUs (AMD EPYC, Intel Xeon).", "def2-TZVPD single points in PySCF, in four functionals in SMD water, and in ωB97M-V also in C-PCM and a vacuum, 17 runs (3 to 23 atoms): 18 to 702 s each on 4 vCPUs (AMD EPYC, Intel Xeon).", "search by a learned potential (OrbMol-v2) plus a model of solvation, 2 runs (3 to 10 atoms): 10 to 257 s each on 4 vCPUs (AMD EPYC).", "relaxation of the lowest candidates by B3LYP-D4 in C-PCM water, in PySCF, 4 runs (3 to 13 atoms): 17 to 208 s each on 4 vCPUs (AMD EPYC).", "vibrations by B3LYP-D4 in C-PCM water, in PySCF, 3 runs (3 to 13 atoms): 7 to 149 s each on 4 vCPUs (AMD EPYC, Intel Xeon)."]}